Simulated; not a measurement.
{"formula": "Rb2SnAs2", "space_group": "Ibam", "property": "dielectric response", "method": {"name": "r²SCAN perturbation theory for the field, and r²SCAN+rVV10 finite displacements for the vibrations, at 0 K", "program": "dft", "known_error": "In our tests against measurements, in r²SCAN, electronic permittivities of main-group and closed-shell compounds were typically 4% too high (65 crystals), and static ones under 20 were 4% off (85, mostly measured at room temperature)."}, "notes": ["In our tests on crystals that have gaps under 1.5 eV and no Pb or Bi, the electronic permittivity was up to 40% off.", "The indices and the reflectance, at normal incidence, hold well below the gap and above the vibrations, and the polarisability is by Clausius and Mossotti's relation. A single permittivity is a mean over directions, and the single index and the reflectance follow from the mean electronic permittivity. The principal indices are listed lowest first, and the birefringence is their spread.", "Tensors have x along a and y in the plane of a and b, and a Born tensor is that of the atom at its site's listed position, with a row for each direction of the field.", "The listed frequencies are harmonic, at Γ and transverse, with each degenerate set given once. Stability away from Γ wasn't calculated.", "The values leave out spin–orbit coupling.", "The remaining notes are on the crystal's structure and ground state.", "The gap in r²SCAN+rVV10 is typically 20 to 30% too narrow, by our tests."], "caution": "Some of these results are doubtful; see the notes after them.", "structure": {"cell": {"a": 7.422, "b": 14.014, "c": 6.904}, "sites": [["Rb", "8j", 0.1599, 0.3548, 0], ["Sn", "4a", 0, 0, 0.25], ["As", "8j", 0.1826, 0.104, 0]], "relaxed_in": "r²SCAN+rVV10", "starting_structure": "a measured one from the Crystallography Open Database"}, "values": {"static_permittivity": 10.5, "electronic_permittivity": 5.83, "ionic_permittivity": 4.62, "refractive_index": 2.41, "principal_refractive_indices": [2.202, 2.225, 2.774], "birefringence": 0.572, "reflectance_below_the_gap": 0.172, "electronic_polarisability_Å3_per_formula_unit": 26.4, "static_permittivity_tensor": [[7.92, 0, 0], [0, 7.07, 0], [0, 0, 16.4]], "electronic_permittivity_tensor": [[4.85, 0, 0], [0, 4.95, 0], [0, 0, 7.69]], "born_charges_e": [{"site": "Rb", "mean": 1.19, "tensor": [[1.24, 0.31, 0], [0.12, 1.17, 0], [0, 0, 1.16]]}, {"site": "Sn", "mean": 2.04, "tensor": [[0.86, 0, 0], [0, 0.9, 0], [0, 0, 4.36]]}, {"site": "As", "mean": -2.21, "tensor": [[-1.67, -0.48, 0], [-0.54, -1.62, 0], [0, 0, -3.34]]}], "infrared_active_frequencies_cm-1": [52, 57, 64, 80, 83, 101, 104, 184, 219, 225], "permittivity_that_each_adds": [1.7, 0.08, 0.18, 0.04, 0.77, 0.37, 0.08, 1.19, 0.1, 0.12], "other_optical_frequencies_cm-1": [44, 58, 58, 59, 60, 64, 77, 80, 81, 81, 94, 144, 164, 183, 186, 196, 235], "highest_polar_longitudinal_frequency_cm-1": 234}, "ground_state": {"method": "r²SCAN+rVV10", "program": "dft", "energy_above_hull_meV_per_atom": 0, "magnetic_order": "none"}, "notes_on_the_results": {"notes": ["The least direct gap is only 1.49 eV in r²SCAN+rVV10, whose gaps are usually too narrow, so the electronic permittivity and the figures that grow with it may be too large. In our tests r²SCAN's ε∞ was 7% above measurement in GaAs, but 29% in Cu₂O, whose band edge has d states.", "Of the 4.62 that the ions add to the mean permittivity, 1.70 comes from the vibration at 52 cm⁻¹ (kinetic energy 61% Rb, 21% As and 17% Sn), 1.19 from that at 184 cm⁻¹ (56% Sn and 44% As) and 0.77 from that at 83 cm⁻¹ (58% As and 42% Rb). The polar vibrations' mean frequency, weighted by what each adds and taken over inverse squares, is 72 cm⁻¹.", "The lowest optical vibration's kinetic energy is 96% Rb, and the highest one's 50% As and 50% Sn.", "The structure's symmetry forbids piezoelectricity."]}, "run_times": {"this_property": ["r²SCAN+rVV10 finite-difference Γ-point phonons with their ground state (10 atoms, 72 k-points): 81 s on 16 vCPUs (Intel Xeon).", "r²SCAN DFPT permittivity and Born charges with their ground state (10 atoms, 72 k-points, further k-points of its own for the field's response): 3.4 min on 4 vCPUs (Intel Xeon 6975P-C).", "Together these used 35 vCPU-minutes."]}}